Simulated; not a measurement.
{"formula": "CsK2Tl3I6", "space_group": "C2/m", "property": "electric field gradients and quadrupole couplings", "method": {"name": "r²SCAN+rVV10", "program": "dft", "known_error": "In our tests on 74 crystals, 83 quadrupole couplings of various elements lay typically 10% from the measured ones, and within 25% four times in five, though small ones can be far off."}, "notes": ["The gradients are for atoms at rest. Vzz is the tensor's principal value of largest size. A coupling is the size of eQVzz/h, for the isotope's tabulated quadrupole moment Q (Stone, IAEA, INDC(NDS)-0833, 2021). A site's number counts its element's sites in the structure's order.", "Spin–orbit coupling is left out, which can move the gradients at and beside Tl and I. In our tests it moved some heavy elements' by next to nothing, and Bi's in Bi₂Se₃ by over half.", "We haven't compared a gradient at Tl1 and Tl2 with measurement, so the known error doesn't cover it.", "The remaining notes are on the crystal's structure and ground state.", "Without spin–orbit coupling, the gap in r²SCAN+rVV10 of a halide of Tl or Pb is typically about 10% too narrow.", "With spin–orbit coupling a gap in r²SCAN+rVV10 is usually too narrow, so it needn't be nearer the real one than the gap without."], "values": {"sites": {"Cs": {"Vzz_1e21_V_per_m2": -2.56, "asymmetry": 0.1, "isotope": "133Cs", "quadrupole_coupling_size_MHz": 0.213, "highest_NQR_line_MHz": 0.046}, "K": {"Vzz_1e21_V_per_m2": -0.38, "asymmetry": 0.05, "isotope": "39K", "quadrupole_coupling_size_MHz": 0.56, "highest_NQR_line_MHz": 0.28}, "Tl1": {"Vzz_1e21_V_per_m2": 5.08, "asymmetry": 0.49}, "Tl2": {"Vzz_1e21_V_per_m2": -3.15, "asymmetry": 0.04}, "I1": {"Vzz_1e21_V_per_m2": -1.99, "asymmetry": 0.61, "Vzz_axis": "at 22° to its shortest bond (to K)", "isotope": "127I", "quadrupole_coupling_size_MHz": 33.2, "highest_NQR_line_MHz": 9.36}, "I2": {"Vzz_1e21_V_per_m2": 1.06, "asymmetry": 0.47, "Vzz_axis": "at 52° to its shortest bond (to Tl)", "isotope": "127I", "quadrupole_coupling_size_MHz": 17.6, "highest_NQR_line_MHz": 5.07}, "I3": {"Vzz_1e21_V_per_m2": 1.55, "asymmetry": 0.54, "Vzz_axis": "along its bonds to K and Tl", "isotope": "127I", "quadrupole_coupling_size_MHz": 25.8, "highest_NQR_line_MHz": 7.37}}}, "structure": {"cell": {"a": 21.816, "b": 5.005, "c": 10.1, "beta": 102.7}, "sites": [["Cs", "2a", 0, 0, 0], ["K", "4i", 0.3305, 0, 0.6598], ["Tl", "2c", 0, 0, 0.5], ["Tl", "4i", 0.3361, 0, 0.1666], ["I", "4i", 0.1664, 0, 0.5882], ["I", "4i", 0.1759, 0, 0.0934], ["I", "4i", 0.4949, 0, 0.7292]], "relaxed_in": "r²SCAN+rVV10", "starting_structure": "a calculated one from the Alexandria database"}, "ground_state": {"method": "r²SCAN+rVV10", "program": "dft", "energy_above_hull_meV_per_atom": 31, "magnetic_order": "none"}, "notes_on_the_results": {"notes": ["By Löwdin's projections, I1's p orbital along the axis of Vzz holds 1.84 electrons, and the two across it 1.83 each on average; I2's p orbital along the axis of Vzz holds 1.80 electrons, and the two across it 1.82 each on average; I3's p orbital along the axis of Vzz holds 1.82 electrons, and the two across it 1.77 each on average. These counts move charge from anions to cations, so they compare only between sites with like neighbours, and to about 0.03 electron. In our tests an imbalance of under 0.2 electron followed the gradient poorly."]}, "run_times": {"this_property": ["r²SCAN+rVV10 single point with electric field gradients (12 atoms, 80 k-points): 18 s on 16 vCPUs (Intel Xeon).", "r²SCAN+rVV10 single point (12 atoms, 80 k-points): 15 s on 16 vCPUs (Intel Xeon).", "Together these used 8.8 vCPU-minutes."]}}